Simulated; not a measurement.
{"formula": "Ba4Pt3Zn", "space_group": "Pmm2", "property": "plasma frequency and Fermi velocity", "method": {"name": "r²SCAN", "program": "The DFT code and BoltzTraP2 26.3.1", "known_error": "In our tests on 28 metals, its plasma frequencies missed the measured ones by 13% in the median and were mostly too high, most of all in the magnets Fe and FeSn, at 1.7 and 2.6 times the measured."}, "notes": ["BoltzTraP2 interpolated the bands from 384 irreducible k-points. The sums over the Fermi surface are at 300 K, without spin–orbit coupling. The plasma frequency is Drude's, unscreened. All electrons are taken to have one mean free path λ, which isn't calculated. Correlations that make electrons heavier are left out."], "values": {"plasma_frequency_eV": 2.78, "rms_fermi_velocity_1e5_m_per_s": 4.28, "resistivity_times_mean_free_path_1e-16_ohm_m2": 30.3, "lowest_plasma_frequency_eV": 2.06, "highest_plasma_frequency_eV": 3.46, "resistivity_times_mean_free_path_along_best_axis_1e-16_ohm_m2": 22.1, "resistivity_times_mean_free_path_along_worst_axis_1e-16_ohm_m2": 45.0}, "structure": {"cell": {"a": 4.482, "b": 4.607, "c": 12.033}, "sites": [["Ba", "1a", 0, 0, 0], ["Ba", "1b", 0, 0.5, 0.2983], ["Ba", "1c", 0.5, 0, 0.5129], ["Ba", "1d", 0.5, 0.5, 0.7709], ["Pt", "1a", 0, 0, 0.7224], ["Pt", "1b", 0, 0.5, 0.5656], ["Pt", "1c", 0.5, 0, 0.1964], ["Zn", "1d", 0.5, 0.5, 0.0963]], "relaxed_in": "r²SCAN", "starting_structure": "a calculated one from the Alexandria database"}, "ground_state": {"method": "r²SCAN", "program": "dft", "energy_above_hull_meV_per_atom": 54, "magnetic_order": "none"}, "notes_on_the_results": {"notes": ["The plasma frequency is 3.46 eV along b, 2.64 along a and 2.06 along c, with a root mean square of 2.78. On their own k-mesh, these sums have 0.50 states per eV and atom at the Fermi level.", "The resistivity times λ is 22.1 × 10⁻¹⁶ Ω m² along b, 31.7 along a and 45.0 along c, with a harmonic mean of 30.3."]}, "run_times": {"this_property": ["r²SCAN single point with band energies (8 atoms, 196 k-points, bands at 64 k-points): 37 s on 4 vCPUs (AMD EPYC).", "r²SCAN single point with band energies, 4 runs (8 atoms, 196 k-points): from 14 s (bands at 158 k-points) to 28 s (bands at 320 k-points) on 16 vCPUs (AMD EPYC), summing to 82 s.", "BoltzTraP2, band interpolation and Boltzmann transport, 3 runs (8 atoms, 5 bands): from 4 s (64 irreducible k-points) to 5 s (384 irreducible k-points) on 4 vCPUs (AMD EPYC), summing to 13 s.", "Together these used 25 vCPU-minutes."]}}